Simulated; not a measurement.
{"formula": "BaSrOSe", "space_group": "Pca2_1", "property": "spin–orbit splittings at the band edges", "method": {"name": "r²SCAN with spin–orbit coupling", "program": "dft", "known_error": "In our tests on 11 semiconductors with no atom heavier than tellurium, r²SCAN's split-off energies were typically 5% under the measured ones (in Carrier and Wei, arXiv:cond-mat/0403409), while its gaps are usually too narrow, and its spin splittings have had only one test against measurement (Sakano et al., arXiv:1205.3005)."}, "notes": ["The bands, and so the gap, were made self-consistent with spin–orbit coupling, with no atom moved.", "Coordinates of k are in the reciprocal axes of the conventional cell.", "The remaining notes are on the crystal's structure and ground state.", "The gap in r²SCAN+rVV10 is typically 20 to 30% too narrow, by our tests."], "structure": {"cell": {"a": 6.875, "b": 10.425, "c": 6.65}, "sites": [["Ba", "4a", 0.004, 0.1636, 0], ["Sr", "4a", 0.1058, 0.5745, 0.0966], ["O", "4a", 0.0786, 0.5949, 0.4551], ["Se", "4a", 0.011, 0.156, 0.4944]], "relaxed_in": "r²SCAN+rVV10", "starting_structure": "a calculated one from the Open Quantum Materials Database"}, "values": {"r²SCAN_gap_without_the_coupling_eV": 2.68, "r²SCAN_gap_with_the_coupling_eV": 2.58, "valence_top_at": "zone-boundary point k = (0, 0.5, 0)", "conduction_bottom_at": "Γ", "valence_spin_splitting_meV": 0, "valence_spin_splitting_coefficient_α_eV_Å": "under 0.05", "conduction_spin_splitting_meV": 0, "conduction_spin_splitting_coefficient_α_eV_Å": "under 0.05"}, "ground_state": {"method": "r²SCAN+rVV10", "program": "dft", "energy_above_hull_meV_per_atom": 152, "magnetic_order": "none"}, "notes_on_the_results": {"notes": ["Without the coupling, neither edge is a threefold level that lies clear of the other bands, so no split-off energy is given.", "Spins at the valence edge: the band's two branches lie within 1 meV of each other. Near the zone-boundary point k = (0, 0.5, 0) they have no splitting that is linear in k, or one with a coefficient under 0.05 eV Å. The fit gives about 0.009, which is too small to be resolved here.", "Spins at the conduction edge: the band's two branches lie within 1 meV of each other. Near Γ they have no splitting that is linear in k, or one with a coefficient under 0.05 eV Å. The fit gives about 0.007, which is too small to be resolved here."]}, "run_times": {"this_property": ["r²SCAN single point, 2 runs (16 atoms): 14 s (24 k-points) and 38 s (90 k-points) on 4 vCPUs.", "r²SCAN single point with band energies (16 atoms, 24 k-points, bands at 57 k-points): 20 s on 16 vCPUs (AMD EPYC).", "r²SCAN single point with band energies (16 atoms, 24 k-points, bands at 4 k-points): 22 s on 4 vCPUs (AMD EPYC).", "r²SCAN+SOC single point with band energies (16 atoms, 24 k-points, with a search for the band edges over many further k-points): 2.3 min on 16 vCPUs (AMD EPYC).", "Together these used 47 vCPU-minutes."]}}